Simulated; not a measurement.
{"step": "Al(N(CH3)2)(EtCp)* → Al(EtCp)* + N(CH3)2*", "abbreviations": {"EtCp": "ethylcyclopentadienyl, C7H9"}, "face": "RuAl(110)", "about": "Part of a network of reactions for the thermal atomic layer deposition of RuAl on itself. The slab was cut from the crystal at rev-vdW-DF2's lattice (a = 2.993 Å), and is 6.3 Å thick, with its lowest 50% of atoms held and Al and Ru outermost. In rev-vdW-DF2 its surface energy is 42% above that of the lowest face that was tried, (100), at chemical potentials midway between those of the film's equilibria with its two neighbouring solids. In rev-vdW-DF2's tests of this slab with Cl, CO and an adatom, a finer k-mesh than the energies' moved an energy of adsorption by up to 0.007 eV (0.4%), a wider cell (where the site was the same) by 0.01 eV (0.6%), and more held layers by 0.05 eV (2.7%), where the percentages are of those energies' mean size. The clean slab has no moment in rev-vdW-DF2, but r²SCAN+rVV10 has a magnetic state that is 1 meV an atom lower, which isn't used.", "method": "Plane-wave PAW DFT in our DFT code. rev-vdW-DF2 made the structures and vibrations, from starts that learned potentials proposed, and r²SCAN+rVV10, optB88-vdW and RPBE are single points on those structures. optB88-vdW is close kin to rev-vdW-DF2, so their agreement shows little, and RPBE has no dispersion, so it binds large fragments too weakly. A star marks what is adsorbed. Each fragment is alone in its cell on a clean face, where a film that grows is crowded and rough. Energies are electronic, with no zero-point energy unless they say so. The slab is Al56Ru56, with its lowest 56 atoms held, in a cell of 1.77 nm² by 25 Å, with a dipole correction. Its k-mesh is 2×2 shifted for structures and 3×3 shifted for energies, which are extrapolated from a Gaussian smearing of 0.2 eV. Each energy had a search for lower electronic states. rev-vdW-DF2's also tested for a magnet, and the other methods have spin only where it found one. Wavenumbers are with the slab held still, so by the reduced mass the stretch of a bond to one of its atoms is too low, by up to about half where that atom is much the lighter. Reactants and products are each at their lowest found, and apart, from runs that aren't among those timed here. Atoms count as bonded within 1.22 times the sum of their covalent radii plus 0.1 Å, and hollows of different stacking aren't told apart.", "search": "The learned potential PET-MAD began 18 scans and 40 guesses with the bonds half made, and refined the lowest, which it also tried at 24 other places. Another learned potential climbed from 32 copies of the lowest tops. DFT tried 3 of the lowest paths, and a lower one may exist. Moves between sites and conformers are taken to be faster than the step. One calculator jumped between all these structures, which is the likely cause of any warning on its trajectory's energy.", "known_errors": ["Against 15 barriers of small molecules on Ru, Rh, Ir and NiAl, derived from measurements (three are those of functionals that match molecular beams, one of them RPBE), the mean absolute error was 0.41 eV (46% of the mean size) in rev-vdW-DF2, 0.50 (55%) in r²SCAN+rVV10, 0.35 (39%) in optB88-vdW and 0.16 (18%) in RPBE. On average rev-vdW-DF2 put the 7 from the gas 0.56 eV (77%) too low, the 5 splittings on the surface 0.29 eV (31%) too low and the 3 recombinations 0.28 eV (22%) too high. In rev-vdW-DF2, 29 differences between them of over 0.2 eV (0.87 on average) were 58% off, and 86% had the right sign. So rev-vdW-DF2 missed our pass mark (0.2 eV and 25%, with differences under 50% off and 85% right in sign). RPBE met it. Trends between faces are barely tested. No measured case had a halogen, a precursor or a large ligand, or was on Mo or a silicide.", "In all 26 whole reactions that were checked against tabulated enthalpies (of metal halides, carbonyls and RuO₄), all four methods put the way from the gaseous precursor to the film too far uphill, by a mean 1.6 to 1.9 eV a molecule (47% to 57% of the mean size). Their spread doesn't show this error, and how it's shared among the steps is unknown.", "A random 162 steps were searched again on PET-MAD alone, about three times as hard and from another seed. In rev-vdW-DF2 its top was over 0.1 eV lower (about 14% of a typical barrier) in 24, and that much higher in 11. Only 10 of the lower ones were converged saddles that lead to the products, and those were at most 0.5 eV lower.", "As a test of the program alone, VASP made r²SCAN+rVV10 single points on the same structures for 1099 steps of smaller fragments without spin. Its barriers differed from our DFT code's by a mean 0.004 eV (0.6% of their mean size), and by at most 0.03."], "outcome": "The top is a saddle that was converged on DFT's forces, with a negative curvature along its mode. DFT relaxations from its two sides gave the structures before and after it. Those could stop at 0.05 eV/Å, so either may be a shelf and no true minimum.", "top_above_the_reactants_eV": {"rev-vdW-DF2": 0.96, "r²SCAN+rVV10": 0.89, "optB88-vdW": 0.9, "RPBE": 0.72, "range": "0.24 eV, 28% of their mean size (0.07 eV without RPBE)"}, "reaction_energy_eV": {"rev-vdW-DF2": 0.47, "r²SCAN+rVV10": 0.35, "optB88-vdW": 0.36, "RPBE": -0.18, "range": "0.65 eV, 191% of their mean size (0.12 eV without RPBE)", "signs": "differ, but only by RPBE's"}, "rates": {"about": "By transition-state theory, at kT/h over the highest in free energy of the top and the two sides, with no tunnelling, diffusion or count of equivalent paths. Where two fragments meet, a constant is per site, and is to be multiplied by both coverages. The adsorbate's atoms vibrate harmonically on a rigid slab, with imaginary modes and those under 50 cm⁻¹ raised to that, which understates the entropy of what is loosely bound.", "°C": [200, 300, 400], "forward": {"rev-vdW-DF2_zero_point_change_to_the_top_eV": -0.05, "rev-vdW-DF2_prefactor_over_the_top_at_300_°C_per_s": "3.7e+13", "log10_rate_constant_per_s": {"rev-vdW-DF2": [3.8, 5.6, 6.8], "r²SCAN+rVV10": [4.7, 6.3, 7.4], "optB88-vdW": [4.5, 6.1, 7.3], "RPBE": [6.5, 7.7, 8.7], "range": [2.7, 2.1, 1.9], "range_without_RPBE": [0.9, 0.7, 0.6]}}, "backward": {"rev-vdW-DF2_zero_point_change_to_the_top_eV": -0.07, "rev-vdW-DF2_prefactor_over_the_top_at_300_°C_per_s": "8.1e+11", "log10_rate_constant_per_s": {"rev-vdW-DF2": [7.3, 8.1, 8.7], "r²SCAN+rVV10": [6.9, 7.8, 8.4], "optB88-vdW": [6.9, 7.8, 8.4], "RPBE": [3.1, 4.6, 5.7], "range": [4.2, 3.5, 3.0], "range_without_RPBE": [0.4, 0.3, 0.3]}}}, "in_rev-vdW-DF2": {"apart": {"Al(N(CH3)2)(EtCp)*": "Al to 1 Al and 2 Ru; C to 1 Ru (×4); N to 1 Ru", "Al(EtCp)*": "Al to 2 Al and 2 Ru", "N(CH3)2*": "H to 1 Ru; N to 1 Al and 1 Ru"}, "along_the_path": {"before": {"eV_against_the_top_on_the_structures_mesh": -0.17, "parting_Al1–N22_Å": 2.02, "bonded": "Al to 2 Al and 1 Ru; C to 1 Ru; N to 1 Ru"}, "top": {"eV_against_the_top_on_the_structures_mesh": 0.0, "parting_Al1–N22_Å": 2.55, "bonded": "Al to 1 Al and 2 Ru; C to 1 Ru (×2); N to 1 Al and 1 Ru; H to 1 Ru"}, "after": {"eV_against_the_top_on_the_structures_mesh": -0.43, "parting_Al1–N22_Å": 3.56, "bonded": "Al to 2 Al and 2 Ru; N to 1 Al and 1 Ru; H to 1 Ru"}}, "at_the_top": {"bonds_to_the_slab_Å": {"Al1–Ru(s)": [2.36, 2.62], "Al1–Al(s)": [2.58], "C10–Ru(s)": [2.43], "C12–Ru(s)": [2.47], "N22–Al(s)": [2.17], "N22–Ru(s)": [2.31], "H25–Ru(s)": [2.0]}, "own_bonds_Å": {"C2–C6": 1.52, "C6–H7": 1.15, "C6–C9": 1.49, "C9–C10": 1.47, "Al1–C12": 2.39, "C10–C12": 1.43, "Al1–C14": 2.0, "C12–C14": 1.49, "C9–C16": 1.38, "C14–C16": 1.46, "C18–N22": 1.48, "N22–C23": 1.47}, "bader_charge_e": 0.22, "bader_charges_e": {"Al1": 1.69, "C2": 0.03, "C6": 0.04, "C9": -0.03, "C10": -0.15, "C12": -0.2, "C14": -0.54, "C16": -0.07, "C18": 0.28, "N22": -1.22, "C23": 0.29}, "work_function_eV": {"clean": 4.91, "with_it": 4.14}, "d_band_centre_of_the_bonded_atoms_when_clean_eV": -0.83, "largest_move_of_a_slab_atom_Å": 0.33, "wavenumbers_cm-1": "46i 47 72 90 103 111 126 139 165 197 206 215 233 250 256 262 287 308 326 394 415 457 497 570 617 656 720 743 774 782 819 840 858 911 925 966 990 996 1025 1035 1042 1057 1081 1104 1127 1156 1181 1212 1245 1279 1292 1318 1334 1351 1362 1385 1403 1412 1436 1442 1447 1458 1514 2360 2542 2859 2870 2933 2941 2948 2957 2977 2980 3003 3017 3051 3113 3115", "structure_Å": "Al1 0.00 0.00 1.92; C2 -3.73 3.05 3.89; H3 -4.52 3.79 3.73; H4 -3.73 2.77 4.95; H5 -2.77 3.54 3.66; C6 -3.95 1.84 3.00; H7 -3.94 2.21 1.91; H8 -4.97 1.43 3.12; C9 -2.94 0.75 3.10; C10 -3.04 -0.54 2.41; H11 -4.01 -1.04 2.27; C12 -1.86 -1.28 2.71; H13 -1.81 -2.37 2.74; C14 -1.00 -0.44 3.60; H15 -0.40 -0.90 4.39; C16 -1.76 0.79 3.81; H17 -1.40 1.63 4.39; C18 2.51 -1.35 2.87; H19 3.40 -1.98 3.04; H20 2.85 -0.36 2.54; H21 1.98 -1.24 3.84; N22 1.61 -1.98 1.87; C23 1.07 -3.19 2.49; H24 0.51 -2.95 3.42; H25 0.28 -3.69 1.84; H26 1.85 -3.92 2.74; Al(s) 0.62 -1.58 -0.02; Ru(s) 0.70 1.10 -0.05; Ru(s) -1.89 -0.79 0.29; Ru(s) 2.97 -2.52 0.07; Ru(s) 0.62 -4.27 -0.04"}}, "notes": ["Whatever has over nine atoms other than H is in a wider cell than the rest. Each energy is taken against its own cell's clean slab."], "doubts": ["Some of these results are doubtful; see the notes after them."], "notes_on_the_results": {"doubts": ["Al(N(CH3)2)(EtCp)* has a ring that lies on the slab, and holds its Al by only one carbon, so it's well on the way to splitting."]}, "run_times": ["a search for a fragment's poses with the learned potential PET-MAD (138 atoms): 1,245 s on 16 vCPUs (AMD EPYC).", "a search for a step's saddles with the learned potential PET-MAD (138 atoms): 2,258 s on 16 vCPUs (Intel Xeon).", "rev-vdW-DF2 search for a saddle and its ends in our DFT code, with the learned potential PET-MAD choosing the steps (138 atoms): 5,524 s on 16 vCPUs (Intel Xeon).", "rev-vdW-DF2 relaxation of a slab in our DFT code (112 atoms): 59 s on 16 vCPUs (Intel Xeon).", "rev-vdW-DF2 single point on a slab in our DFT code, with a search for lower electronic states, 3 runs (112 to 138 atoms): 43 to 1,091 s each on 16 vCPUs (AMD EPYC, Intel Xeon).", "r²SCAN+rVV10 single point on a slab in our DFT code, with a search for lower electronic states, 2 runs (112 to 138 atoms): 177 to 368 s each on 16 vCPUs (AMD EPYC, Intel Xeon).", "optB88-vdW single point on a slab in our DFT code, with a search for lower electronic states, 2 runs (112 to 138 atoms): 289 to 302 s each on 16 vCPUs (Intel Xeon).", "RPBE single point on a slab in our DFT code, with a search for lower electronic states, 2 runs (112 to 138 atoms): 57 to 69 s each on 16 vCPUs (AMD EPYC).", "searches for saddles and their ends with a learned potential, and not DFT (138 atoms): 28 s on one shared H100.", "rev-vdW-DF2 force constants of an adsorbate by finite differences in our DFT code, 5 runs (138 atoms): 698 to 2,502 s each on 16 vCPUs (AMD EPYC, Intel Xeon)."]}